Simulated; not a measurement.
{"formula": "Pb2ZrTiO6", "space_group": "P4mm", "property": "refractive index and optical absorption", "method": {"name": "r²SCAN by independent particles, moved to HSE06's gap, without excitons, local fields, phonons or spin–orbit coupling", "program": "dft", "known_error": "In our tests on 54 crystals with direct gaps over 1.2 eV, it missed the refractive index measured below the gap by 3% on average, while Abbe numbers were about a quarter too high, and absorption near the edge was often only half the measured."}, "notes": ["If p, d or f levels of Pb form a band edge, spin–orbit coupling mixes them, which can brighten a weak or forbidden transition, though not one that parity forbids, and can shrink the spread between polarisations.", "The onsets share the error of HSE06's gap. In our tests on 25 oxides of early transition metals to which it gave 2 to 4 eV, HSE06 missed the measured gap, mostly an edge of absorption, by 0.4 eV on average, and was usually too wide.", "The remaining notes are on the crystal's structure and ground state.", "The gap in r²SCAN is typically 20 to 30% too narrow, by our tests."], "structure": {"cell": {"a": 3.999, "c": 8.565}, "sites": [["Pb", "1a", 0, 0, 0], ["Pb", "1a", 0, 0, 0.4698], ["Zr", "1b", 0.5, 0.5, 0.711], ["Ti", "1b", 0.5, 0.5, 0.2056], ["O", "1b", 0.5, 0.5, 0.4109], ["O", "1b", 0.5, 0.5, 0.9393], ["O", "2c", 0.5, 0, 0.1733], ["O", "2c", 0.5, 0, 0.6519]], "relaxed_in": "r²SCAN", "starting_structure": "a calculated one from the Materials Project"}, "values": {"refractive_index_at_long_wavelengths": 2.33, "electronic_permittivity": 5.44, "refractive_index_at_589_nm": 2.41, "birefringence_at_long_wavelengths": 0.006, "birefringence_at_589_nm": 0.002, "abbe_number": 23, "onset_of_direct_absorption_at_1_per_μm_eV": 4.14, "onset_above_band_gap_eV": 1.12, "onset_of_direct_absorption_at_10_per_μm_eV": 4.54, "direct_absorption_at_589_nm_per_μm": 0, "efficiency_of_an_ideal_solar_cell_0.5_μm_thick_by_direct_absorption_percent": 0.2}, "measured": ["Measured on PbZr0.5Ti0.5O3 (perovskite, P4mm): electronic permittivity 5.64 (film, spectroscopic ellipsometry).", "Measured on PbZr0.5Ti0.5O3 (alloy, P4mm): refractive index 2.54 (film, ellipsometry at 633 nm)."], "ground_state": {"method": "r²SCAN", "program": "dft", "energy_above_hull_meV_per_atom": 37, "magnetic_order": "none"}, "notes_on_the_results": {"notes": ["Every transition is moved up by 1.01 eV, which makes the least direct gap 3.55 eV, as in HSE06. The band gap in HSE06 is 3.01 eV, and without phonons nothing is absorbed between the two.", "The transition across r²SCAN's least direct gap, at Γ, is forbidden or nearly so: its Kane energy 2|p|²/m is under 0.01 eV. The first transition at that point whose mean Kane energy is 1 eV or more lies 0.70 eV higher.", "Direct absorption that is under 1 per μm, but can still matter in a thick piece, begins at the least direct gap of 3.55 eV.", "Some polarisation reaches 1 per μm at 4.10 eV, and at 4.22 eV all of them do, a spread of 0.12 eV. By axis, it is first reached at 4.10 eV across c and 4.22 eV along c.", "Up to 11 eV, the mean ε₂, smoothed, has a peak of 11 at 8.4 eV.", "Sunlight (AM1.5G) offers 1.8 mA/cm² above the band gap of 3.01 eV, of which a film 500 nm thick on a mirror, with no reflection at its front, absorbs 0.1 by direct transitions. With only the radiative loss of a perfect absorber with that gap, a film's efficiency would be 0.2%. With so indirect a gap a real film also absorbs with a phonon's help, as silicon does, and could be far more efficient.", "The remaining notes are on the crystal's structure and ground state.", "Another structure of this formula, one from the Materials Project in space group P4mm too but with its atoms arranged differently, lies 16 meV per atom below the crystal."]}, "run_times": {"this_property": ["HSE06 single point with band energies (10 atoms, 64 k-points, bands at 1 k-point): 16 s on 16 vCPUs (AMD EPYC).", "r²SCAN single point with independent-particle optics, 2 runs (10 atoms, 128 k-points): 14 s (1 k-point for the optics, 27 empty bands) and 77 s (41 empty bands) on 4 vCPUs (AMD EPYC).", "Together these used 10 vCPU-minutes."]}}